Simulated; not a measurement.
{"formula": "YRu4Si2", "space_group": "P4_2/mnm", "property": "relaxed structure and formation energy", "method": {"name": "r²SCAN", "program": "dft", "known_error": "On alloys and other crystals with few anions or none in our tests, it missed measured formation enthalpies by 0.05 eV per atom and volumes by 1.5% on average. Its competing phases and elements may have used any of our builds. Put on one zero, their energies agreed within 0.13 meV per atom in nine of ten, but about one magnetic run in fifty ended in another state."}, "notes": ["A learned potential took the relaxation's first steps, and DFT finished it. No distortion of lower symmetry was looked for, except any that an order of spins or orbitals brings, so the crystal may be unstable against one.", "The hull is built from a list of measured and predicted phases of these elements, in the same method. Most of those were relaxed by a learned potential and then loosely by DFT, which in a few left the potential's cell as it was.", "In our tests the cohesive energies of 22 transition metals missed by 0.4 eV per atom on average, and a compound carries its elements' errors in proportion.", "The states at the Fermi level are averaged over about 0.1 eV.", "The formation energy is relative to hcp Y (ferromagnetic in r²SCAN, unlike the real metal; the moments lower that metal by about 40 meV per Y atom), hcp Ru and diamond Si.", "Our list of phases has no other structure of this formula, so none was compared."], "structure": {"cell": {"a": 7.469, "c": 3.844}, "sites": [["Y", "2a", 0, 0, 0], ["Ru", "8i", 0.1591, 0.5786, 0], ["Si", "4f", 0.2816, 0.2816, 0]], "relaxed_in": "r²SCAN", "before_relaxation": {"source": "a calculated one from the Alexandria database", "space_group": "P4_2/mnm", "cell": {"a": 7.511, "c": 3.873}, "sites": [["Y", "2a", 0, 0, 0], ["Ru", "8i", 0.1596, 0.579, 0], ["Si", "4f", 0.282, 0.282, 0]]}}, "values": {"formation_energy_eV_per_atom": -0.64, "energy_above_hull_meV_per_atom": 53, "cohesive_energy_eV_per_atom": 6.16, "band_gap_eV": 0.0, "states_at_fermi_level_per_eV_per_atom": 0.76, "unenhanced_sommerfeld_coefficient_mJ_per_K2_per_mol_of_atoms": 1.8, "density_g_per_cm3": 8.51, "volume_Å3_per_atom": 15.32, "magnetic_order": "none", "dimensions_of_bonding": 3, "is_polar": false, "nearest_neighbours_Å": {"Ru–Si": 2.4, "Y–Si": 2.97}, "neighbours": {"Y": "6 Si (2 at 2.97 and 4 at 3.00 Å) and 12 Ru (8 at 3.24 and 4 at 3.36 Å)", "Ru": "3 Si (1 at 2.40 and 2 at 2.49 Å), 6 Ru (1 at 2.65, 4 at 2.68 and 1 at 2.77 Å) and 3 Y (2 at 3.24 and 1 at 3.36 Å)", "Si": "6 Ru (2 at 2.40 and 4 at 2.49 Å) and 3 Y (1 at 2.97 and 2 at 3.00 Å)"}, "shortest_distances_of_other_pairs_Å": {"Y–Y": 3.84, "Si–Si": 3.84}, "lowest_mixture_of_other_formulas": [{"formula": "YRu2Si2", "space_group": "I4/mmm", "share_of_atoms": 0.714, "formation_energy_eV_per_atom": -0.97, "structure_is_from": "the Materials Project"}, {"formula": "Ru", "share_of_atoms": 0.286}], "energy_above_that_mixture_meV_per_atom": 53}, "notes_on_the_results": {"notes": ["No lower state came from starting with parallel or opposed spins."]}, "run_times": {"relaxation_and_ground_state": ["The learned potential PET-MAD, first guess at the structure, which DFT may not use (14 atoms): 13 s on 4 vCPUs (Intel Xeon).", "r²SCAN single point, 15 runs (14 atoms): from 14 s (160 k-points, light settings) to 74 s (160 k-points, spin-polarised, light settings) on 4 vCPUs (Intel Xeon), summing to 11 min.", "r²SCAN single point (14 atoms, 160 k-points, spin-polarised, light settings): 19 s on 16 vCPUs (Intel Xeon).", "r²SCAN relaxation (14 atoms, 180 k-points, 6 steps): 12 s on 16 vCPUs (Intel Xeon).", "r²SCAN single point with band energies (14 atoms, 216 k-points, bands at 128 k-points): 34 s on 16 vCPUs (Intel Xeon).", "Together these used 61 vCPU-minutes."]}}